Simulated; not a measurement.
{"formula": "C5H5CoN5O3", "space_group": "P-1", "property": "surface energy and band edges", "of": {"face": "(1 0 0)", "termination": "half a plane of H, with half a plane of N at 0.34 Å, C at 0.74 Å, H at 0.95 Å, C at 1.26 Å, half a plane of C at 2.06 Å, H at 2.36 Å, C at 2.58 Å, N at 2.99 Å, O at 3.29 Å, C at 3.62 Å, half a plane of N at 3.73 Å, half a plane of H at 4.13 Å and N at 4.38 Å beneath it as cut"}, "method": {"name": "r²SCAN+rVV10 on a slab, with HSE06 for the band edges that are marked so", "program": "dft", "known_error": "Magnets with a gap are untested, and on ten faces of other crystals ionisation energies were on average 0.8 eV too low in r²SCAN and 0.4 eV off in HSE06, and up to 1.7 and 1.1 too low."}, "notes": ["The slab was started in the crystal's magnetic order, and no other was tried at the face.", "Layers, chains or molecules can stay where the learned potential left them, with forces under the limit, so the outer atoms' moves are unsure.", "The moments are sizes, for each element's outermost atoms, however deep those lie. Each is within a sphere whose radius is about 0.4 of its atom's shortest bond, so a change in that bond at the face changes the value by that alone.", "The cut isn't flat, but goes round some atoms.", "The cut breaks 3.7 Co–N (2.13 Å) bonds per nm², for the two new faces together.", "The slab's atoms weren't shaken in DFT, so any distortion that orders the orbitals at the face may have been missed. In our tests with a U on six faces whose ions have a choice of orbitals, shaking lowered two surface energies, by 12 and 23%.", "The slab is bare and stoichiometric. A learned potential (PET-OMat) chose its cut and starting positions, from which r²SCAN+rVV10 relaxed it, with its middle held. A reconstruction may have been missed.", "The remaining notes are on the crystal's structure and ground state.", "r²SCAN makes azides too stable beside N₂. So an azide can seem stable though the real one would release energy by giving off N₂.", "Without a U, the gap in r²SCAN+rVV10 of a compound with moments on an open d shell can be several times too narrow.", "r²SCAN+rVV10 can choose the wrong magnetic order, or give one to a crystal that really has none."], "caution": "Some of these results are doubtful; see the notes after them.", "structure": {"cell": {"a": 6.96, "b": 6.993, "c": 7.957, "alpha": 105.83, "beta": 95.57, "gamma": 101.64}, "sites": [["Co", "2i", 0.0613, 0.0427, 0.2179], ["C", "2i", 0.2697, 0.7711, 0.3375], ["C", "2i", 0.3022, 0.8096, 0.7923], ["C", "2i", 0.3792, 0.1054, 0.7169], ["C", "2i", 0.4247, 0.9108, 0.279], ["C", "2i", 0.4985, 0.797, 0.8017], ["O", "2i", 0.097, 0.8083, 0.3266], ["O", "2i", 0.1374, 0.292, 0.4456], ["O", "2i", 0.3196, 0.6396, 0.3979], ["N", "2i", 0.0551, 0.1992, 0.03], ["N", "2i", 0.1577, 0.3503, 0.0129], ["N", "2i", 0.2425, 0.9667, 0.7564], ["N", "2i", 0.2539, 0.4926, 0.9902], ["N", "2i", 0.3639, 0.0603, 0.23], ["H", "2i", 0.0489, 0.2922, 0.5344], ["H", "2i", 0.1934, 0.4313, 0.44], ["H", "2i", 0.1919, 0.6939, 0.8193], ["H", "2i", 0.333, 0.2285, 0.6787], ["H", "2i", 0.4575, 0.3303, 0.1662]], "relaxed_in": "r²SCAN+rVV10", "starting_structure": "a measured one from the Crystallography Open Database", "slab": {"atoms": 228, "thickness_A": 20.2, "surface_cell": {"a": 6.99, "b": 15.91, "gamma": 105.8}}}, "values": {"surface_energy_J_per_m2": 0.4, "ionisation_energy_eV": 5.23, "electron_affinity_eV": 3.89, "ionisation_energy_hse06_eV": 6.17, "electron_affinity_hse06_eV": 3.48, "gap_at_face_eV": 1.33, "tensile_surface_stress_averaged_over_directions_N_per_m": 0.2, "outer_atoms_move_out_from_slab_middle_A": {"H": 0.09}, "moment_within_spheres_of_topmost_atoms_μB": {"Co": 2.54}, "their_moment_within_spheres_in_the_crystal_μB": {"Co": 2.55}}, "ground_state": {"method": "r²SCAN+rVV10", "program": "dft", "energy_above_hull_meV_per_atom": 248, "magnetic_order": "antiferromagnetic"}, "notes_on_the_results": {"notes": ["The surface energy isn't converged with thickness, or else the two slabs' spins or orbitals are in different states: a thinner slab gives 0.47 J/m².", "The surface stress isn't converged with thickness: a thinner slab gives 0.8 N/m."]}, "run_times": {"this_property": ["The learned potential PET-OMat, first guess at the structure, which DFT may not use (76 atoms): 22 s on 4 vCPUs (AMD EPYC).", "The learned potential PET-OMat, screening and relaxations of candidate slabs, 6 runs: from 10 s (at most 96 atoms) to 16 min (at most 200 atoms, 6 faces) on 16 vCPUs, summing to 32 min.", "r²SCAN+rVV10 relaxation in a fixed cell, 6 runs (spin-polarised, cell with vacuum): from 2.8 min (152 atoms, 6 k-points, 7 steps) to 11 min (228 atoms, 6 k-points, 13 steps) on 16 vCPUs (AMD EPYC), summing to 33 min.", "r²SCAN+rVV10 single point, 12 runs (spin-polarised): from 21 s (76 atoms, 24 k-points) to 4.2 min (228 atoms, 6 k-points, cell with vacuum) on 16 vCPUs, summing to 22 min.", "r²SCAN+rVV10 single point with band energies, 4 runs (spin-polarised): from 15 s (76 atoms, 12 k-points, bands at 1 k-point) to 17 min (228 atoms, 6 k-points, bands at 17 k-points, cell with vacuum) on 16 vCPUs, summing to 27 min.", "HSE06 single point with band energies (76 atoms, 12 k-points, bands at 2 k-points, spin-polarised): 79 s on 32 vCPUs (AMD EPYC).", "HSE06 single point, 3 runs (152 atoms, spin-polarised, cell with vacuum): from 4.8 min to 12 min (both of those: 2 k-points) on 16 vCPUs (AMD EPYC), summing to 28 min.", "Together these used 39 vCPU-hours.", "These runs were for 3 cuts of its faces together."]}}